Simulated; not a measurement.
{"formula": "Ir2InB", "space_group": "Imm2", "property": "orbital make-up of the electronic states", "method": {"name": "r²SCAN, with Löwdin's projections of the states", "program": "our DFT code", "known_error": "In our tests on 61 crystals, our DFT code and VASP agreed within 0.05 eV on a centre and 1 point on a share nine times in ten, but another choice of orbitals often changes a share by 10 to 60% of itself, and typically moves a centre by 0.1 eV, or by 0.3 for an early metal's d and 0.7 for a metal's p."}, "notes": ["Our DFT code projects the states on free atoms' orbitals, made orthogonal by Löwdin's method, and our own script averages over energy, so counts and shares are approximate.", "A shell's centre is the mean energy of the middle 80% of its filled states, over all its element's atoms, and its marks are the means around their 10% and 90% points. Its count includes its share of the bonds, so a formally empty shell has one too.", "Energies are from the Fermi level, and states are counted down to −12 eV, or −17 for In 5s, In 5p and B 2p. A shell may have gaps between its marks, so its centre is a mean and needn't be a level. Weight in a distant band can pull a mark far out, and the centre too.", "Densities of states are of both spins, and are converged to about 5%, except beside narrow peaks and in dips. Those at the Fermi level are averaged over about 0.1 eV, so beside a steep edge they take in its tail.", "The rest of the states lies in shells that aren't named, such as most elements' outer s, or in no orbital, as between the atoms. Most metals' empty p shells aren't projected on, so their neighbours' counts and shares take in part of that weight.", "These states are calculated without spin–orbit coupling, which would split In 5p and Ir 5d."], "structure": {"cell": {"a": 2.873, "b": 2.931, "c": 13.469}, "sites": [["Ir", "2a", 0, 0, 0], ["Ir", "2b", 0, 0.5, 0.32], ["In", "2a", 0, 0, 0.6415], ["B", "2b", 0, 0.5, 0.8828]], "relaxed_in": "r²SCAN", "starting_structure": "a calculated one from the Alexandria database"}, "values": {"filled_shells": {"Ir 5d": {"electrons_per_atom": 7.9, "centre_eV": -3.33, "lower_mark_eV": -6.6, "upper_mark_eV": -1.0}, "In 5s": {"electrons_per_atom": 1.0, "centre_eV": -6.82, "lower_mark_eV": -9.8, "upper_mark_eV": -2.8}, "In 5p": {"electrons_per_atom": 2.1, "centre_eV": -4.33, "lower_mark_eV": -8.8, "upper_mark_eV": -1.3}, "B 2p": {"electrons_per_atom": 2.4, "centre_eV": -5.06, "lower_mark_eV": -8.1, "upper_mark_eV": -1.7}}, "states_at_the_fermi_level_per_eV_per_atom": 0.33, "mean_states_per_eV_per_atom_in_ranges_from_the_fermi_level": {"−1.5 to 0 eV": 0.62, "−0.3 to 0 eV": 0.44, "0 to 0.3 eV": 0.27, "0 to 1.5 eV": 0.3}, "shares_at_the_fermi_level_percent": {"Ir 5d": 73, "B 2p": 9, "In 5p": 9, "In 5s": 2, "the rest": 8}, "states_at_the_fermi_level_per_eV_per_atom_of_its_element": {"Ir 5d": 0.48, "In 5s": 0.022, "In 5p": 0.11, "B 2p": 0.12}}, "ground_state": {"method": "r²SCAN", "program": "our DFT code", "energy_above_hull_meV_per_atom": 83, "magnetic_order": "none"}, "notes_on_the_results": {"notes": ["Within 1.5 eV of the Fermi level the density of states, per eV and atom and averaged over about 0.1 eV, is highest (0.99) at −1.35 eV. Within 1.5 eV of the Fermi level it is lowest (0.21) at +0.55 eV."]}, "run_times": {"this_property": ["Our DFT code, r²SCAN single point with density of states (4 atoms, 13×13×13 k-mesh, 23×23×23 k-mesh for the density of states): 38 s on 16 vCPUs (Intel Xeon)."]}}